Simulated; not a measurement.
{"formula": "CaCoIrGe2", "space_group": "I-4m2", "property": "Mössbauer parameters", "of": {"nucleus": "193Ir"}, "method": {"name": "r²SCAN", "program": "dft", "known_error": "These runs use the DFT code's usual PAW data, as the ground state did."}, "notes": ["The hyperfine field rests on the calculated magnetic order, leaves out its orbital and dipolar parts, which can be as large, and isn't given as a value. It has hardly been tested at this nucleus, and may be several times off.", "Spin–orbit coupling is left out, which can move the gradients at and beside Ir. In our tests it moved some heavy elements' by next to nothing, and Bi's in Bi₂Se₃ by over half.", "The gradients are those of the magnetic state, whose order, uneven filling of the orbitals or slight distortion can give a site a gradient or an asymmetry that the structure's symmetry forbids.", "The remaining notes are on the crystal's structure and ground state.", "r²SCAN puts the magnetic metals Cr, Fe and Co too low in energy beside many of their compounds, so one that has been made can seem unstable, most of all where that element is among its competing phases."], "caution": "The crystal's structure or ground state is in some doubt; see the notes after the results.", "values": {"sites": {"Ir": {"isomer_shift_mm_per_s": -0.11, "quadrupole_splitting_mm_per_s": 0.5, "Vzz_1e21_V_per_m2": 3.21, "asymmetry": 0.11, "Vzz_axis": "along c", "contact_hyperfine_field_T": null}}}, "structure": {"cell": {"a": 4.051, "c": 10.396}, "sites": [["Ca", "2a", 0, 0, 0], ["Co", "2c", 0, 0.5, 0.25], ["Ir", "2d", 0, 0.5, 0.75], ["Ge", "4e", 0, 0, 0.373]], "relaxed_in": "r²SCAN", "starting_structure": "a calculated one from the Open Quantum Materials Database"}, "ground_state": {"method": "r²SCAN", "program": "dft", "energy_above_hull_meV_per_atom": 7, "magnetic_order": "antiferromagnetic", "kind_of_order_is_decided_in_this_method": false}, "notes_on_the_results": {"notes": ["The parameters are for atoms at rest. Velocities are for the γ ray of 73 keV. The splitting has the sign of eQVzz, for the ground level's tabulated quadrupole moment Q of +751 mb (Stone, IAEA, INDC(NDS)-0833, 2021).", "At Ir the calculation gives a contact hyperfine field of size 3.4 T.", "By Löwdin's projections in the DFT code, Ir's d orbitals hold 8.13 electrons, and dxy + dx²−y² − (dxz + dyz)/2 − dz² is −0.11, with z along the axis of Vzz. These counts move charge from anions to cations, so they compare only between sites with like neighbours, and to about 0.03 electron. A positive imbalance makes Vzz more positive, but uneven p orbitals, which aren't counted, often outweigh it.", "The isomer shift is against Ir metal, from the density at the nucleus by a straight line that is fitted to the measured shifts of 7 sites. So few sites make the known error itself unsure, and five of them are complex ions, which we calculated in salts of our own choice.", "The remaining notes are on the crystal's structure and ground state.", "The magnetic order is undecided, since the lowest states are too close to rank with confidence. Only some starts reach its moments, and DFT often gives such a metal moments that the real one lacks, so this one's may not be real."]}, "run_times": {"this_property": ["r²SCAN single point with electric field gradients (10 atoms, 2,304 k-points, spin-polarised): 3.6 min on 16 vCPUs (Intel Xeon).", "r²SCAN single point with electric field gradients on a coarser k-mesh as a check (10 atoms, 1,152 k-points, spin-polarised): 3.6 min on 16 vCPUs (Intel Xeon).", "r²SCAN single point (10 atoms, 576 k-points, spin-polarised): 65 s on 16 vCPUs (AMD EPYC).", "Together these used 2.2 vCPU-hours."]}}